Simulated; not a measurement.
{"formula": "Y8PtZn2", "space_group": "C2/m", "property": "electric field gradients and quadrupole couplings", "method": {"name": "r²SCAN", "program": "dft", "known_error": "These runs use the DFT code's usual PAW data, as the ground state did."}, "notes": ["The gradients are for atoms at rest. Vzz is the tensor's principal value of largest size. A coupling is the size of eQVzz/h, for the isotope's tabulated quadrupole moment Q (Stone, IAEA, INDC(NDS)-0833, 2021). A site's number counts its element's sites in the structure's order.", "Spin–orbit coupling is left out, which can move the gradients at and beside Pt. In our tests it moved some heavy elements' by next to nothing, and Bi's in Bi₂Se₃ by over half.", "We haven't compared a gradient at Pt with measurement, so the known error doesn't cover it.", "The gradients are those of the magnetic state, whose order, uneven filling of the orbitals or slight distortion can give a site a gradient or an asymmetry that the structure's symmetry forbids. Where it makes a site's atoms differ, the largest is given. An NQR line leaves out the hyperfine field of that order, which would split it."], "caution": "Some of these results are doubtful; see the notes after them.", "structure": {"cell": {"a": 17.752, "b": 5.105, "c": 6.731, "beta": 103.07}, "sites": [["Y", "4i", 0.0885, 0, 0.4393], ["Y", "4i", 0.1605, 0, 0.9694], ["Y", "4i", 0.2958, 0, 0.6708], ["Y", "4i", 0.4704, 0, 0.2177], ["Pt", "2a", 0, 0, 0], ["Zn", "4i", 0.309, 0, 0.2601]], "relaxed_in": "r²SCAN", "starting_structure": "a calculated one from the Alexandria database"}, "values": {"sites": {"Y1": {"Vzz_1e21_V_per_m2": -5.34, "asymmetry": 0.17}, "Y2": {"Vzz_1e21_V_per_m2": -3.96, "asymmetry": 0.14}, "Y3": {"Vzz_1e21_V_per_m2": -0.53, "asymmetry": 0.64}, "Y4": {"Vzz_1e21_V_per_m2": 3.76, "asymmetry": 0.55}, "Pt": {"Vzz_1e21_V_per_m2": 6.06, "asymmetry": 0.71, "Vzz_axis": "at 17° to its shortest bond (to Y)"}, "Zn": {"Vzz_1e21_V_per_m2": -4.32, "asymmetry": 0.35, "isotope": "67Zn", "quadrupole_coupling_size_MHz": 12.8, "highest_NQR_line_MHz": 3.74}}}, "ground_state": {"method": "r²SCAN", "program": "dft", "energy_above_hull_meV_per_atom": 67, "magnetic_order": "ferromagnetic"}, "notes_on_the_results": {"notes": ["By Löwdin's projections in the DFT code, Pt's d orbitals hold 8.97 electrons, and dxy + dx²−y² − (dxz + dyz)/2 − dz² is +0.03, with z along the axis of Vzz. These counts move charge from anions to cations, so they compare only between sites with like neighbours, and to about 0.03 electron. A positive imbalance makes Vzz more positive, but uneven p orbitals, which aren't counted, often outweigh it.", "The gradient at Pt is what is left of large parts that cancel.", "At Y1, Y2, Y3, Y4 and Zn, a coarser mesh of k-points may change the gradient by up to a quarter, or by 0.04 × 10²¹ V/m² where it is small.", "The remaining notes are on the crystal's structure and ground state.", "DFT often gives a metal weak moments that the real one lacks, so this one's may not be real."]}, "run_times": {"this_property": ["r²SCAN single point with electric field gradients (11 atoms, 756 k-points, spin-polarised): 2.0 min on 16 vCPUs (Intel Xeon).", "r²SCAN single point with electric field gradients on a coarser k-mesh as a check (11 atoms, 320 k-points, spin-polarised): 2.5 min on 16 vCPUs (Intel Xeon).", "r²SCAN single point (11 atoms, 320 k-points, spin-polarised): 76 s on 16 vCPUs (AMD EPYC).", "Together these used 92 vCPU-minutes."]}}